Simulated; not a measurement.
{"formula": "K2Ce2S5", "space_group": "Cmce", "property": "band gap under pressure", "method": {"name": "r²SCAN+rVV10, from cells of slightly less and more volume with the shape and atoms relaxed, at 0 K", "program": "dft", "known_error": "In our tests of r²SCAN on nine mostly stiff crystals without moments, the gap's dE/d ln V was on average 1.0 eV from the measured one and its dE/dP 7 meV per GPa, though a soft crystal's error per GPa can be many times that."}, "notes": ["The remaining notes are on the crystal's structure and ground state.", "r²SCAN leaves the 4f electron of trivalent Ce at the Fermi level, which can make an insulator a metal. A partly filled 4f shell has several states in r²SCAN, and a calculation can end in one that is up to 0.1 eV per atom above the lowest."], "caution": "Some of these results are doubtful; see the notes after them.", "values": {"gap_slope_with_pressure_meV_per_GPa": -0.5, "gap_slope_with_log_volume_eV": 0.02, "least_direct_gap_slope_with_log_volume_eV": -0.01, "hydrostatic_bulk_modulus_GPa": 45.5}, "structure": {"cell": {"a": 15.217, "b": 7.684, "c": 7.688}, "sites": [["K", "8d", 0.2058, 0, 0], ["Ce", "8f", 0, 0.1651, 0.3351], ["S", "4a", 0, 0, 0], ["S", "16g", 0.1139, 0.1453, 0.6449]], "relaxed_in": "r²SCAN+rVV10", "starting_structure": "a calculated one from the Alexandria database"}, "ground_state": {"method": "r²SCAN+rVV10", "program": "dft", "energy_above_hull_meV_per_atom": 41, "band_gap_eV": 0.7, "magnetic_order": "none"}, "notes_on_the_results": {"notes": ["With 2% less and more volume (steps of 0.02 in ln V), and the shape and atoms relaxed, the pressure changes by +0.96 and −0.87 GPa, which is a bulk modulus of 45.5 GPa. Each 1% of volume changes a by 0.48%, b by 0.26% and c by 0.26%.", "The r²SCAN+rVV10 gap changes by −1 meV when squeezed and by 0 meV when stretched, so dE/d ln V is 0.02 eV and dE/dP is −0.5 meV per GPa.", "The least direct gap changes by 0 meV when squeezed and by −1 meV when stretched, so its dE/d ln V is −0.01 eV and its dE/dP is 0.2 meV per GPa.", "A slope of under 1 eV in the volume is within the method's error, so even its sign is unsure.", "The remaining notes are on the crystal's structure and ground state.", "At its size, the gap in r²SCAN+rVV10 is typically 20 to 40% too narrow, by our tests, and can be under half the real one.", "Its Ce comes out tetravalent, with no moment, which is doubtful in a compound without N, O, F or Cl: in our tests Ce was trivalent in all 30 such compounds that had a gap and a measured structure, though most of their formulas ask for that. So the real crystal, if it exists, may have moments on Ce, and then a narrower gap or none, whatever the method's usual error."]}, "run_times": {"this_property": ["r²SCAN+rVV10 relaxation in a fixed cell, 6 runs (18 atoms, 90 k-points): from 9 s (2 steps) to 26 s (4 steps) on 16 vCPUs, summing to 1.7 min.", "r²SCAN+rVV10 single point with band energies, 3 runs (18 atoms, 48 k-points, bands at 31 k-points): 6 to 13 s each on 16 vCPUs, summing to 25 s.", "Together these used 34 vCPU-minutes."]}}